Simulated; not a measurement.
{"formula": "Ti3GeO8", "space_group": "C222", "property": "spin–orbit splittings at the band edges", "method": {"name": "r²SCAN with spin–orbit coupling", "program": "dft", "known_error": "In our tests on 11 semiconductors with no atom heavier than tellurium, r²SCAN's split-off energies were typically 5% under the measured ones (in Carrier and Wei, arXiv:cond-mat/0403409), while its gaps are usually too narrow, and its spin splittings have had only one test against measurement (Sakano et al., arXiv:1205.3005)."}, "notes": ["The bands, and so the gap, were made self-consistent with spin–orbit coupling, with no atom moved.", "Coordinates of k are in the reciprocal axes of the conventional cell.", "The remaining notes are on the crystal's structure and ground state.", "The gap in r²SCAN is typically 20 to 30% too narrow, by our tests."], "structure": {"cell": {"a": 5.296, "b": 9.565, "c": 5.296}, "sites": [["Ti", "2a", 0, 0, 0], ["Ti", "4k", 0.25, 0.25, 0.7498], ["Ge", "2c", 0.5, 0, 0.5], ["O", "4g", 0, 0.2047, 0], ["O", "4h", 0, 0.301, 0.5], ["O", "8l", 0.2472, 0.4593, 0.7455]], "relaxed_in": "r²SCAN", "starting_structure": "a calculated one from the Alexandria database"}, "values": {"r²SCAN_gap_without_the_coupling_eV": 2.78, "r²SCAN_gap_with_the_coupling_eV": 2.78, "valence_top_at": "near k = (0.12, 1, 0)", "conduction_bottom_at": "Γ", "valence_spin_splitting_meV": 0, "conduction_spin_splitting_meV": 0, "conduction_spin_splitting_coefficient_α_eV_Å": "under 0.05"}, "ground_state": {"method": "r²SCAN", "program": "dft", "energy_above_hull_meV_per_atom": 30, "magnetic_order": "none"}, "notes_on_the_results": {"notes": ["Without the coupling, neither edge is a threefold level that lies clear of the other bands, so no split-off energy is given.", "Spins at the valence edge: the band's two branches lie within 1 meV of each other. The edge lies 0.148 Å⁻¹ from the zone-boundary point k = (0, 1, 0), where time reversal makes them meet, and 17 meV higher than the band there. That is more than the splitting, so the edge has been moved by something else, and no Rashba coefficient describes it.", "Spins at the conduction edge: the band's two branches lie within 1 meV of each other. Near Γ they have no splitting that is linear in k, or one with a coefficient under 0.05 eV Å."]}, "run_times": {"this_property": ["r²SCAN+SOC single point with band energies (12 atoms, 72 k-points, with a search for the band edges): 85 s on 16 vCPUs (Intel Xeon)."]}}